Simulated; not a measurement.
{"formula": "Bi5FeTi3O15", "space_group": "Cm", "property": "refractive index and optical absorption", "method": {"name": "r²SCAN+U by independent particles, moved to HSE06's gap, without excitons, local fields, phonons or spin–orbit coupling", "program": "dft", "known_error": "We have no test on magnets, and in our tests on 54 other crystals with direct gaps over 1.2 eV, it missed the refractive index measured below the gap by 3% on average."}, "notes": ["In a magnet one shift for all transitions is crude, and those within an ion's own shell, which colour many such crystals, are missing. If p, d or f levels of Bi form a band edge, spin–orbit coupling mixes them, which can brighten a weak or forbidden transition, though not one that parity forbids, and can shrink the spread between polarisations.", "Spin–orbit coupling, which is left out, narrows the band gap by an estimated 0.30 eV, and may move the onsets by as much.", "The onsets share the error of HSE06's gap. In our tests on 44 magnetic insulators of 3d metals, HSE06 missed the measured gap, mostly an edge of absorption, by 0.7 eV on average, and was usually too wide.", "The remaining notes are on the crystal's structure and ground state.", "In our tests on oxides, the gap in r²SCAN with a U missed measured ones by 0.5 eV on average, and was about as often too wide as too narrow.", "With spin–orbit coupling a gap in r²SCAN+U is usually too narrow, so it needn't be nearer the real one than the gap without.", "r²SCAN+U can choose the wrong magnetic order, or give one to a crystal that really has none."], "caution": "The crystal's structure or ground state is in some doubt; see the notes after the results.", "structure": {"cell": {"a": 5.62, "b": 5.491, "c": 20.637, "beta": 97.26}, "sites": [["Bi", "2a", 0, 0, 0], ["Bi", "2a", 0.0663, 0, 0.2295], ["Bi", "2a", 0.1681, 0, 0.4421], ["Bi", "2a", 0.2819, 0, 0.6407], ["Bi", "2a", 0.4236, 0, 0.8773], ["Fe", "2a", 0.6451, 0, 0.5303], ["Ti", "2a", 0.4604, 0, 0.1323], ["Ti", "2a", 0.5546, 0, 0.3319], ["Ti", "2a", 0.7585, 0, 0.7373], ["O", "2a", 0.3906, 0, 0.0446], ["O", "2a", 0.4552, 0, 0.237], ["O", "2a", 0.5458, 0, 0.426], ["O", "2a", 0.6546, 0, 0.6253], ["O", "2a", 0.7815, 0, 0.8222], ["O", "4b", 0.1579, 0.2483, 0.9357], ["O", "4b", 0.1795, 0.2408, 0.1475], ["O", "4b", 0.2561, 0.2399, 0.3297], ["O", "4b", 0.359, 0.2357, 0.5198], ["O", "4b", 0.4683, 0.2401, 0.7181]], "relaxed_in": "r²SCAN+U (U = 2.5 eV on Fe and 1.4 eV on Ti)", "starting_structure": "a calculated one from the Alexandria database"}, "values": {"refractive_index_at_long_wavelengths": 2.34, "electronic_permittivity": 5.48, "refractive_index_at_589_nm": 2.43, "refractive_index_at_589_nm_by_polarisation": {"nearly perpendicular to the bc plane": 2.39, "at 6° from c": 2.43, "along b": 2.46}, "birefringence_at_long_wavelengths": 0.051, "birefringence_at_589_nm": 0.064, "abbe_number": 22, "onset_of_direct_absorption_at_1_per_μm_eV": 4.08, "onset_above_band_gap_eV": 0.47, "onset_of_direct_absorption_at_10_per_μm_eV": 4.76, "direct_absorption_at_589_nm_per_μm": 0, "efficiency_of_an_ideal_solar_cell_0.5_μm_thick_by_direct_absorption_percent": 0.1}, "ground_state": {"method": "r²SCAN+U", "program": "dft", "energy_above_hull_meV_per_atom": 24, "magnetic_order": "antiferromagnetic"}, "notes_on_the_results": {"notes": ["Every transition is moved up by 0.98 eV, which makes the least direct gap 3.70 eV, as in HSE06. The band gap in HSE06 is 3.61 eV, and without phonons nothing is absorbed between the two.", "The transition across r²SCAN+U's least direct gap is weak: its Kane energy 2|p|²/m is 0.02 eV, as a mean over polarisations. The first transition at that point whose mean Kane energy is 1 eV or more lies 1.47 eV higher.", "Direct absorption that is under 1 per μm, but can still matter in a thick piece, begins at the least direct gap of 3.70 eV.", "Some polarisation reaches 1 per μm at 3.83 eV, and at 4.21 eV all of them do, a spread of 0.38 eV. The first polarisation lies along b and the last at 48° from c, 90° apart.", "Up to 11 eV, the mean ε₂, smoothed by 0.1 eV, has peaks of 9.7 at 6.0 eV and 8.5 at 7.9 eV.", "The remaining notes are on the crystal's structure and ground state.", "Another structure of this formula, one from the Materials Project in space group P2_1, lies 14 meV per atom below the crystal.", "The ground state's band edges weren't searched for again with spin–orbit coupling, so its gap with that may be too wide."]}, "run_times": {"this_property": ["HSE06 single point with band energies (48 atoms, 12 k-points, bands at 6 k-points, spin-polarised): 1.8 min on 32 vCPUs (AMD EPYC).", "r²SCAN+U single point with independent-particle optics (48 atoms, 64 k-points, 16-point k-mesh for the optics, 395 bands, k·p interpolation between the k-points, spin-polarised): 4.0 min on 16 vCPUs (AMD EPYC).", "r²SCAN+U single point with independent-particle optics (48 atoms, 64 k-points, 1 k-point for the optics, 114 empty bands, spin-polarised): 5.2 min on 16 vCPUs (AMD EPYC).", "Together these used 3.4 vCPU-hours."]}}